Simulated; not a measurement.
{"formula": "SrCoAs2O7", "space_group": "P2_1/c", "property": "magnetic ground state among collinear orders", "method": {"name": "r²SCAN+U (U = 2.3 eV on Co)", "program": "dft", "known_error": "On oxides and halides with a U in our tests, it told rightly whether a magnet has a net moment or is an antiferromagnet in 158 of 184, missed measured ordered moments by 0.3 μB on average, and gave an order to 10 of 11 that really have none. Its competing phases and elements may have used one too. Put on one zero, their energies agreed within 0.13 meV per atom in nine of ten, but about one magnetic run in fifty ended in another state."}, "notes": ["The moments are spins alone, and a site's is that within a sphere whose radius is about 0.4 of its atom's shortest bond.", "A label such as O6 counts that element's sites, in the structure's order.", "In our tests on oxides, the gap in r²SCAN with a U missed measured ones by 0.5 eV on average, and was about as often too wide as too narrow."], "caution": "Some of these results are doubtful; see the notes after them.", "structure": {"cell": {"a": 5.54, "b": 8.386, "c": 14.119, "beta": 112.02}, "sites": [["Sr", "4e", 0.0101, 0.1708, 0.22], ["Co", "4e", 0.276, 0.6424, 0.6073], ["As", "4e", 0.3388, 0.1961, 0.0144], ["As", "4e", 0.4183, 0.0241, 0.6636], ["O", "4e", 0.0977, 0.1746, 0.9003], ["O", "4e", 0.1757, 0.0472, 0.7041], ["O", "4e", 0.2724, 0.0996, 0.1068], ["O", "4e", 0.3068, 0.6182, 0.7646], ["O", "4e", 0.3175, 0.1001, 0.5388], ["O", "4e", 0.3544, 0.6558, 0.4746], ["O", "4e", 0.501, 0.6651, 0.1539]], "relaxed_in": "r²SCAN+U (U = 2.3 eV on Co)", "starting_structure": "a measured one from the Crystallography Open Database"}, "values": {"magnetic_order": "antiferromagnetic", "kind_of_order_is_decided_in_this_method": false, "net_moment_μB_per_formula_unit": 0.0, "site_moments_μB": {"Co": [2.57, -2.57], "O6": [0.03, -0.03]}, "list_of_orders": [{"order": "the ground state's order (spins opposed in all of the Co–Co pairs at 4.16 Å, all at 5.17 Å and all at 5.70 Å)", "energy_meV_per_magnetic_atom": -0.8}, {"order": "spins opposed in none of the Co–Co pairs at 4.16 Å, none at 5.17 Å and all at 5.70 Å", "energy_meV_per_magnetic_atom": -0.7}, {"order": "spins opposed in all of the Co–Co pairs at 4.16 Å, all at 5.17 Å and half at 5.70 Å", "energy_meV_per_magnetic_atom": -0.5}, {"order": "spins opposed in half of the Co–Co pairs at 4.16 Å, half at 5.17 Å and half at 5.70 Å", "energy_meV_per_magnetic_atom": -0.4}, {"order": "parallel spins", "energy_meV_per_magnetic_atom": 0}]}, "ground_state": {"method": "r²SCAN+U", "program": "dft", "energy_above_hull_meV_per_atom": 0}, "notes_on_the_results": {"notes": ["By their coarse meshes of k-points, the list's energies can be several meV off.", "The lowest orders that were compared lie within 1 meV per magnetic atom of each other, so in this method the crystal would order only below about 10 K, if at all, unless other pairs of spins couple more strongly.", "The magnetic order is undecided, since the lowest states are too close to rank with confidence. One of them has a net moment of 1.5 μB per formula unit, and the values are for another. Spins are opposed in all of the Co–Co pairs at 4.16 Å and in all at 5.17 Å. The spins form alternating (001) layers, 2.8 to 3.7 Å apart.", "This is the lowest state found from 15 collinear starts. The list's distances and energies, per Co, are from rougher runs with fewer k-points, on the structure relaxed from parallel spins. With the full k-points, and relaxed only where that promised a gain, this state lies 0.8 meV per Co below parallel spins. Relaxing this order promised next to no gain, so its structure is the one to which the parallel start relaxed. The gap depends on the order: in r²SCAN+U and on the same k-points, another state, with a net moment of 1.5 μB per formula unit, has a gap that is 0.07 eV narrower. In the rougher runs, an opposed order at −0.3 meV per Co has a gap in r²SCAN+U that is 0.14 eV wider than parallel spins'. The list leaves out further states, from −0.4 up.", "The electrons with a U may settle in several states, and this is the lowest that a search found in this cell."]}}